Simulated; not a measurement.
{"formula": "K4LaAc3Te8", "space_group": "R-3m", "property": "orbital make-up of the electronic states", "method": {"name": "r²SCAN+rVV10, with Löwdin's projections of the states", "program": "our DFT code", "known_error": "In our tests on 61 crystals, our DFT code and VASP agreed within 0.05 eV on a centre and 1 point on a share nine times in ten, but another choice of orbitals often changes a share by 10 to 60% of itself, and typically moves a centre by 0.1 eV, or by 0.3 for an early metal's d and 0.7 for a metal's p."}, "notes": ["Our DFT code projects the states on free atoms' orbitals, made orthogonal by Löwdin's method, and our own script averages over energy, so counts and shares are approximate.", "A shell's centre is the mean energy of the middle 80% of its filled states, over all its element's atoms, and its marks are the means around their 10% and 90% points. Its count includes its share of the bonds, so a formally empty shell has one too.", "Energies are from the valence-band top, and states are counted down to −12 eV, or −17 for K 3p, La 5d, Ac 6d, Te 5s and Te 5p. A shell may have gaps between its marks, so its centre is a mean and needn't be a level. Weight in a distant band can pull a mark far out, and the centre too.", "The shares of the highest filled and the lowest empty state are means over any states that are degenerate with them. Those within 0.3 eV can differ, since a flatter band nearby can outweigh that state.", "The rest of the states lies in shells that aren't named, such as most elements' outer s, or in no orbital, as between the atoms. Most metals' empty p shells aren't projected on, so their neighbours' counts and shares take in part of that weight.", "The d shells of La and Ac are wide enough to take in part of the neighbours' states, so their weight in the filled states can be too high.", "The f shell of La is empty in the free atom, so its count is mixed in from other states, and its weight in the filled states depends much on the projection.", "The f shell of Ac is empty in the free atom, so its count is mixed in from other states, and its weight in the filled states depends much on the projection.", "These states are calculated without spin–orbit coupling, which would split Te 5p.", "The remaining notes are on the crystal's structure and ground state.", "The gap in r²SCAN+rVV10 is typically 20 to 30% too narrow, by our tests.", "With spin–orbit coupling a gap in r²SCAN+rVV10 is usually too narrow, so it needn't be nearer the real one than the gap without."], "values": {"filled_shells": {"K 3p": {"electrons_per_atom": 6.0, "centre_eV": -13.25, "lower_mark_eV": -13.4, "upper_mark_eV": -13.2}, "La 5d": {"electrons_per_atom": 1.7, "centre_eV": null, "lower_mark_eV": null, "upper_mark_eV": -0.8}, "La 4f": {"electrons_per_atom": 0.2, "centre_eV": -0.6, "lower_mark_eV": -2.4, "upper_mark_eV": -0.2}, "Ac 6d": {"electrons_per_atom": 1.8, "centre_eV": null, "lower_mark_eV": null, "upper_mark_eV": -0.8}, "Ac 5f": {"electrons_per_atom": 0.4, "centre_eV": -1.73, "lower_mark_eV": -9.3, "upper_mark_eV": -0.3}, "Te 5s": {"electrons_per_atom": 1.7, "centre_eV": -9.47, "lower_mark_eV": -9.8, "upper_mark_eV": -9.3}, "Te 5p": {"electrons_per_atom": 4.8, "centre_eV": -1.08, "lower_mark_eV": -2.0, "upper_mark_eV": -0.4}}, "shares_within_0.3_eV_of_the_valence_band_top_percent": {"Te 5p": 88, "Ac 5f": 5, "Ac 6d": 2, "La 4f": 1, "La 5d": 1, "the rest": 2}, "shares_within_0.3_eV_of_the_conduction_band_bottom_percent": {"Ac 6d": 52, "La 5d": 24, "Te 5p": 8, "La 4f": 2, "Ac 5f": 1, "the rest": 13}, "shares_of_the_highest_filled_state_percent": {"Te 5p": 89, "Ac 5f": 8, "La 4f": 2, "the rest": 1}, "shares_of_the_lowest_empty_state_percent": {"Ac 6d": 53, "La 5d": 26, "Te 5p": 7, "the rest": 13}}, "structure": {"cell": {"a": 9.574, "c": 24.285}, "sites": [["K", "3a", 0, 0, 0], ["K", "9e", 0.5, 0, 0], ["La", "3b", 0, 0, 0.5], ["Ac", "9d", 0.5, 0, 0.5], ["Te", "6c", 0, 0, 0.2431], ["Te", "18h", 0.1634, 0.8366, 0.575]], "relaxed_in": "r²SCAN+rVV10", "starting_structure": "a calculated one from the Alexandria database"}, "ground_state": {"method": "r²SCAN+rVV10", "program": "our DFT code", "energy_above_hull_meV_per_atom": 2, "magnetic_order": "none"}, "notes_on_the_results": {"notes": ["Part of La 5d lies far down, among the s bands, which pull its lower mark down to −7.8 eV, and can pull its centre too, which comes out at −1.82 eV, so neither is given as a value.", "Part of Ac 6d lies far down, among the s bands, which pull its lower mark down to −9.5 eV, and can pull its centre too, which comes out at −2.28 eV, so neither is given as a value.", "The highest energy at which K 3p holds most of the states is −13.19 eV, and the next band begins 3.15 eV above that."]}, "run_times": {"this_property": ["Our DFT code, r²SCAN+rVV10 single point with density of states (16 atoms, 4×4×4 k-mesh, 7×7×7 k-mesh for the density of states): 3.4 min on 16 vCPUs (Intel Xeon)."]}}